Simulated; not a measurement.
{"formula": "Rh2IrPt2", "space_group": "Immm", "property": "plasma frequency and Fermi velocity", "method": {"name": "r²SCAN", "program": "The DFT code and BoltzTraP2 26.3.1", "known_error": "In our tests on 28 metals, its plasma frequencies missed the measured ones by 13% in the median and were mostly too high, most of all in the magnets Fe and FeSn, at 1.7 and 2.6 times the measured."}, "notes": ["BoltzTraP2 interpolated the bands from 3591 irreducible k-points. The sums over the Fermi surface are at 300 K, without spin–orbit coupling. The plasma frequency is Drude's, unscreened. All electrons are taken to have one mean free path λ, which isn't calculated. Correlations that make electrons heavier are left out."], "structure": {"cell": {"a": 2.726, "b": 3.858, "c": 13.72}, "sites": [["Rh", "4i", 0, 0, 0.4039], ["Ir", "2a", 0, 0, 0], ["Pt", "4i", 0, 0, 0.1976]], "relaxed_in": "r²SCAN", "starting_structure": "a calculated one from the Alexandria database"}, "values": {"plasma_frequency_eV": 7.27, "rms_fermi_velocity_1e5_m_per_s": 4.74, "resistivity_times_mean_free_path_1e-16_ohm_m2": 4.83, "lowest_plasma_frequency_eV": 6.62, "highest_plasma_frequency_eV": 7.71, "resistivity_times_mean_free_path_along_best_axis_1e-16_ohm_m2": 4.36, "resistivity_times_mean_free_path_along_worst_axis_1e-16_ohm_m2": 5.48}, "ground_state": {"method": "r²SCAN", "program": "dft", "energy_above_hull_meV_per_atom": 18, "magnetic_order": "none"}, "notes_on_the_results": {"notes": ["The plasma frequency is 7.71 eV along c, 7.45 along a and 6.62 along b, with a root mean square of 7.27. On their own k-mesh, these sums have 1.30 states per eV and atom at the Fermi level.", "The resistivity times λ is 4.36 × 10⁻¹⁶ Ω m² along a, 4.79 along c and 5.48 along b, with a harmonic mean of 4.83."]}, "run_times": {"this_property": ["r²SCAN single point with band energies, 5 runs (5 atoms, 560 k-points): from 16 s (bands at 320 k-points) to 30 s (bands at 507 k-points) on 4 vCPUs (AMD EPYC), summing to 1.8 min.", "r²SCAN single point with band energies, 4 runs (5 atoms, 560 k-points): from 10 s (bands at 1,197 k-points) to 14 s (bands at 1,163 k-points) on 16 vCPUs (AMD EPYC), summing to 48 s.", "BoltzTraP2, band interpolation and Boltzmann transport, 3 runs (5 atoms): from 14 s (11 bands, 176 irreducible k-points) to 32 s (12 bands, 1,163 irreducible k-points) on 4 vCPUs (AMD EPYC), summing to 73 s.", "BoltzTraP2, band interpolation and Boltzmann transport (5 atoms, 12 bands, 3,591 irreducible k-points): 71 s on 32 vCPUs (AMD EPYC).", "Together these used 63 vCPU-minutes."]}}